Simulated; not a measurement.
{"formula": "V5Ge3", "space_group": "I4/mcm", "property": "a calculation that gave no result", "of": {"calculation": "quasi-harmonic phonons", "settings": {"functional": "r2SCAN", "axes": true}}, "method": {"name": "quasi-harmonic phonons, for the crystal as relaxed in r²SCAN", "program": "dft"}, "notes": ["The remaining notes are on the crystal's structure and ground state.", "r²SCAN can give a metal moments that are too large, or that the real one lacks, and can choose the wrong order."], "caution": "Some of these results are doubtful; see the notes after them.", "structure": {"cell": {"a": 9.584, "c": 4.824}, "sites": [["V", "4b", 0, 0.5, 0.25], ["V", "16k", 0.0763, 0.228, 0], ["Ge", "4a", 0, 0, 0.25], ["Ge", "8h", 0.165, 0.665, 0]], "relaxed_in": "r²SCAN", "starting_structure": "a calculated one from the Materials Project"}, "ground_state": {"method": "r²SCAN", "program": "dft", "energy_above_hull_meV_per_atom": 0, "magnetic_order": "antiferromagnetic"}, "notes_on_the_results": {"notes": ["The expansion isn't settled, since in at least one of its runs a moment ended 0.7 μB from its value in the relaxed crystal, because either the moments are delicate or that run settled in another magnetic state.", "The remaining notes are on the crystal's structure and ground state.", "Learned potentials relaxed some other structures of this formula and put them higher, and DFT didn't calculate them, so one may still be lower."]}, "run_times": {"this_calculation": ["The learned potential PET-OMat, relaxation, and quasi-harmonic phonons in supercells (16-atom unit cell): 2.2 min on 4 vCPUs (AMD EPYC).", "r²SCAN single point, 36 runs (spin-polarised): from 12 s (16 atoms, 160 k-points) to 10 min (32 atoms, 63 k-points) on 16 vCPUs, summing to 80 min.", "Together these used 22 vCPU-hours."]}}